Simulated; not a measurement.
{"formula": "MgCrIr2", "space_group": "P4/mmm", "property": "magnetic moments under pressure", "method": {"name": "r²SCAN, from cells of slightly less and more volume with the shape and atoms relaxed, at 0 K", "program": "dft", "known_error": "In our tests of r²SCAN on three strongly magnetic metals, the net moment's fall with pressure was within 12% of the measured one in two of them, but three times too small in YFe₂, and in 29 crystals whose d ln m/d ln V was 1 or more, another meta-GGA found no magnetic order in half, and typically differed by a factor of two in the rest."}, "notes": ["The values leave out spin–orbit coupling.", "The remaining notes are on the crystal's structure and ground state.", "r²SCAN puts the magnetic metals Cr, Fe and Co too low in energy beside many of their compounds, so one that has been made can seem unstable, most of all where that element is among its competing phases.", "r²SCAN can give a metal moments that are too large, or that the real one lacks, and can choose the wrong order."], "caution": "The crystal's structure or ground state is in some doubt; see the notes after the results.", "structure": {"cell": {"a": 3.033, "c": 6.163}, "sites": [["Mg", "1a", 0, 0, 0], ["Cr", "1b", 0, 0, 0.5], ["Ir", "2h", 0.5, 0.5, 0.265]], "relaxed_in": "r²SCAN", "starting_structure": "a calculated one from the Alexandria database"}, "values": {"log_moment_slope_with_log_volume": 0.8, "hydrostatic_bulk_modulus_GPa": 192}, "ground_state": {"method": "r²SCAN", "program": "dft", "energy_above_hull_meV_per_atom": 10, "magnetic_order": "antiferromagnetic"}, "notes_on_the_results": {"notes": ["With 2% less and more volume (steps of 0.02 in ln V), and the shape and atoms relaxed, in the same magnetic order, the pressure changes by +4.03 and −3.63 GPa, which is a bulk modulus of 192 GPa. Each 1% of volume changes a by 0.30% and c by 0.40%.", "The integral of the spin density's size, which is 0.72 μB per atom, changes by −1.61% when squeezed and by +1.60% when stretched, so d ln m/d ln V is 0.80.", "The remaining notes are on the crystal's structure and ground state.", "The crystal's relaxation moved far from the starting structure.", "In its magnetic order, a distortion strains the crystal by up to 0.2%, which is averaged out in the structure that is given."]}, "run_times": {"this_property": ["r²SCAN relaxation in a fixed cell, 6 runs (8 atoms, 704 k-points, spin-polarised): from 15 s (1 step) to 29 s (3 steps) on 16 vCPUs (AMD EPYC), summing to 2.4 min."]}}